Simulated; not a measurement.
{"formula": "BaGeF6", "space_group": "R-3m", "property": "surface energy and band edges", "of": {"face": "(0 1 -1 2)", "termination": "F, with 2 F at 1.06 Å beneath it as cut"}, "method": {"name": "r²SCAN on a slab, with HSE06 for the band edges that are marked so", "program": "dft", "known_error": "In our tests on ten faces, ionisation energies were on average 0.4 eV off in HSE06 and 0.8 in r²SCAN, and up to 1.1 and 1.7 too low (MgO), and seven faces' affinities 0.3 and 0.4 eV off on average, and up to 0.9 and 1.2; the surface energy is untested."}, "notes": ["The band edges are the crystal's own, and leave out the face's states in the gap.", "The cut isn't flat, but goes round some atoms.", "The cut breaks 22.4 Ba–F (2.79 to 2.87 Å) bonds per nm², for the two new faces together.", "The slab is bare and stoichiometric. A learned potential (PET-OMat) chose its cut and starting positions, from which r²SCAN relaxed it, with its middle held. A reconstruction may have been missed.", "The remaining notes are on the crystal's structure and ground state.", "The gap of a halide in r²SCAN is typically 25 to 35% too narrow, by our tests."], "caution": "Some of these results are doubtful; see the notes after them.", "values": {"surface_energy_J_per_m2": 0.52, "ionisation_energy_eV": 9.4, "electron_affinity_eV": 2.33, "ionisation_energy_hse06_eV": 10.57, "electron_affinity_hse06_eV": 2.0, "gap_at_face_eV": 6.6, "filled_surface_states_above_valence_top_eV": 0.46, "tensile_surface_stress_averaged_over_directions_N_per_m": 0.9, "outer_atoms_move_out_from_slab_middle_A": {"F": -0.03}}, "structure": {"cell": {"a": 7.341, "c": 7.107}, "sites": [["Ba", "3a", 0, 0, 0], ["Ge", "3b", 0, 0, 0.5], ["F", "18h", 0.1137, 0.8863, 0.6515]], "relaxed_in": "r²SCAN", "starting_structure": "a measured one from the Crystallography Open Database", "slab": {"atoms": 48, "thickness_A": 18.6, "surface_cell": {"a": 4.86, "b": 7.34, "gamma": 90.0}}}, "ground_state": {"method": "r²SCAN", "program": "dft", "energy_above_hull_meV_per_atom": 0, "magnetic_order": "none"}, "notes_on_the_results": {"notes": ["The gap is wider than any in our tests, so the band edges may be off by more than in those."]}, "run_times": {"this_property": ["The learned potential PET-OMat, first guess at the structure, which DFT may not use (8 atoms): 15 s on 4 vCPUs (AMD EPYC).", "The learned potential PET-OMat, screening and relaxations of candidate slabs, 3 runs (at most 128 atoms): from 49 s (1 face) to 7.3 min (12 faces) on 16 vCPUs, summing to 9.1 min.", "r²SCAN relaxation in a fixed cell, 6 runs (cell with vacuum): from 11 s (24 atoms, 12 k-points, 5 steps) to 34 s (40 atoms, 9 k-points, 5 steps) on 16 vCPUs (AMD EPYC), summing to 2.4 min.", "r²SCAN single point, 7 runs: from 9 s (8 atoms, 108 k-points) to 38 s (40 atoms, 4 k-points, cell with vacuum) on 4 vCPUs (AMD EPYC), summing to 2.4 min.", "r²SCAN single point, 5 runs (cell with vacuum): from 11 s (32 atoms, 15 k-points) to 20 s (64 atoms, 9 k-points) on 16 vCPUs (AMD EPYC), summing to 78 s.", "r²SCAN single point with band energies, 3 runs (cell with vacuum): from 37 s (48 atoms, 15 k-points, bands at 22 k-points) to 42 s (64 atoms, 9 k-points, bands at 16 k-points) on 16 vCPUs (AMD EPYC), summing to 2.0 min.", "r²SCAN single point with band energies, 2 runs (8 atoms, bands at 1 k-point): 7 s (54 k-points) and 7 s (80 k-points) on 4 vCPUs (AMD EPYC).", "HSE06 single point (8 atoms, 54 k-points): 9 s on 16 vCPUs (AMD EPYC).", "HSE06 single point, 3 runs (cell with vacuum): from 1.8 min (24 atoms, 6 k-points) to 8.4 min (40 atoms, 4 k-points) on 16 vCPUs (AMD EPYC), summing to 14 min.", "Together these used 7.8 vCPU-hours.", "These runs were for 3 cuts of its faces together."]}}